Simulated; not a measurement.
{"formula": "MnAl2WO8", "space_group": "Cmmm", "property": "effective masses", "method": {"name": "r²SCAN+U without spin–orbit coupling or phonons, as the bare bands' conductivity masses, averaged over each edge's carriers at 300 K", "program": "The DFT code and BoltzTraP2 26.3.1", "known_error": "We have no test on magnets, whose masses depend strongly on the functional and the U."}, "notes": ["A carrier's mass is the harmonic mean over directions.", "The distance to the next band is the least at one k-point, among the states within 0.1 eV of the edge.", "The moments are held in their order, which a real crystal may have lost at 300 K. Another order, even of nearly the same energy, can halve or double a heavy mass.", "These masses can depend strongly on the U, and with the same U two codes differed by a quarter in one of our tests. Real carriers in such a crystal may hop as small polarons, which are left out.", "The remaining notes are on the crystal's structure and ground state.", "In our tests on oxides, the gap in r²SCAN with a U missed measured ones by 0.5 eV on average, and was about as often too wide as too narrow.", "r²SCAN+U can choose the wrong magnetic order, or give one to a crystal that really has none."], "values": {"electron_mass_mₑ": 0.94, "electron_masses_by_direction_mₑ": {"along c": 0.55, "along a": 0.88, "along b": 4.0}, "electron_density_of_states_mass_mₑ": 1.2, "effective_density_of_conduction_states_at_300_K_per_cm3": 3.1e+19, "distance_to_the_next_conduction_band_of_its_spin_eV": 0.33, "hole_mass_mₑ": 1.9, "hole_masses_by_direction_mₑ": {"along a": 1.4, "along b": 2.0, "along c": 2.7}, "hole_density_of_states_mass_mₑ": 1.9, "effective_density_of_valence_states_at_300_K_per_cm3": 6.8e+19, "distance_to_the_next_valence_band_of_its_spin_eV": 0.35}, "structure": {"cell": {"a": 6.216, "b": 6.459, "c": 5.751}, "sites": [["Mn", "2a", 0, 0, 0], ["Al", "4l", 0, 0.5, 0.2413], ["W", "2d", 0, 0, 0.5], ["O", "4g", 0.3021, 0, 0], ["O", "4h", 0.3081, 0, 0.5], ["O", "8n", 0, 0.1958, 0.2522]], "relaxed_in": "r²SCAN+U (U = 1.7 eV on Mn and 3 eV on W)", "starting_structure": "a calculated one from the Alexandria database"}, "ground_state": {"method": "r²SCAN+U", "program": "dft", "energy_above_hull_meV_per_atom": 35, "magnetic_order": "antiferromagnetic"}, "notes_on_the_results": {"notes": ["The magnetic cell is twice as large as the crystal's primitive cell. That folds the bands, so the next band can be the same one, brought from another wavevector."]}, "run_times": {"this_property": ["r²SCAN+U single point with band energies, 5 runs (24 atoms, 210 k-points, spin-polarised): from 22 s (bands at 65 k-points) to 68 s (bands at 320 k-points) on 16 vCPUs (AMD EPYC), summing to 4.3 min.", "BoltzTraP2, band interpolation and Boltzmann transport (24 atoms, 8 bands, 580 irreducible k-points): 10 s on 4 vCPUs (AMD EPYC).", "Together these used 70 vCPU-minutes."]}}